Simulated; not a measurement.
{"formula": "Na2CdSn", "space_group": "P6_3/mmc", "property": "Seebeck coefficient against doping and temperature", "of": {"carriers": "electrons"}, "method": {"name": "Boltzmann equation at a constant relaxation time, on r²SCAN's bands with spin–orbit coupling", "program": "The DFT code and BoltzTraP2 26.3.1", "known_error": "In our tests on six undoped semimetals at 300 K, it had the wrong sign in four, and missed the measured coefficients by 9 to 177 μV/K. In later tests with the DFT code on ScAs and WSi₂, whose bands overlap by over 1 eV, it had the right signs, and missed their small coefficients by up to 7 μV/K. Our only test on a doped crystal whose bands overlap by over 0.1 eV in r²SCAN was Cu₃SbSe₄, which is really a semiconductor, and there it missed measured coefficients by up to 340 μV/K. Our checks add no k-points between the lines that a note describes, so a value can occasionally be off by several times what they show, above all where many bands cross near an edge, as in a supercell."}, "notes": ["Each mass is that of one parabolic band with as many electrons and the same conductivity or Seebeck coefficient. Those are of the electrons alone, and count the undoped crystal's own among them.", "The values without an axis are for grains of all orientations side by side.", "While one sign of carrier conducts, the coefficient depends on how the relaxation time changes with energy, and not on its length. The second set of values has scattering in proportion to the density of states, which in doped crystals missed measurements by more, nearly always falling short, and sometimes had the wrong sign. Among undoped semimetals it had the measured sign in CoSi, NbP, NbAs, TaAs and ScAs, but on r²SCAN's bands not in Fe₂VAl.", "Doping only moves the Fermi level in the static crystal's bands, which is crude at 10²¹ per cm³. Phonon drag and polarons are left out, and whether the crystal can be so doped or so heated isn't calculated."], "caution": "Some of these results are doubtful; see the notes after them.", "values": {"net_doping_per_cm3": [1e+18, 1e+19, 1e+20, 1e+21], "seebeck_coefficient_microvolt_per_K": {"300 K": [-4, -5, -9, -35], "600 K": [2, 0, -17, -62], "900 K": [4, 1, -23, -84]}, "seebeck_coefficient_with_scattering_by_density_of_states_microvolt_per_K": {"300 K": [-40, -41, -27, 20], "600 K": [-41, -41, -37, 22], "900 K": [-32, -33, -34, 12]}, "seebeck_coefficient_by_axis_microvolt_per_K": {"a": {"300 K": [2, 1, -2, -31], "600 K": [16, 14, -3, -56], "900 K": [24, 21, -4, -77]}, "c": {"300 K": [-57, -56, -46, -45], "600 K": [-99, -97, -85, -78], "900 K": [-134, -132, -123, -101]}}, "conductivity_over_relaxation_time_1e18_per_ohm_m_s": {"300 K": [19, 19, 20, 73], "600 K": [21, 21, 22, 71], "900 K": [24, 24, 25, 69]}, "conductivity_over_relaxation_time_by_axis_1e18_per_ohm_m_s": {"a": {"300 K": [25, 25, 26, 81], "600 K": [28, 27, 27, 78], "900 K": [32, 32, 31, 76]}, "c": {"300 K": [6.4, 6.7, 9.4, 56], "600 K": [7.6, 7.9, 11, 56], "900 K": [9.4, 9.6, 12, 56]}}, "undoped_seebeck_coefficient_microvolt_per_K": {"300 K": -4, "600 K": 2, "900 K": 4}, "undoped_seebeck_coefficient_with_scattering_by_density_of_states_microvolt_per_K": {"300 K": -40, "600 K": -41, "900 K": -32}, "undoped_seebeck_coefficient_by_axis_microvolt_per_K": {"a": {"300 K": 3, "600 K": 16, "900 K": 24}, "c": {"300 K": -57, "600 K": -99, "900 K": -134}}, "undoped_conductivity_over_relaxation_time_1e18_per_ohm_m_s": {"300 K": 19, "600 K": 21, "900 K": 24}, "undoped_conductivity_over_relaxation_time_by_axis_1e18_per_ohm_m_s": {"a": {"300 K": 25, "600 K": 28, "900 K": 32}, "c": {"300 K": 6.4, "600 K": 7.6, "900 K": 9.3}}, "undoped_carriers_of_each_sign_per_cm3": {"300 K": 8.7e+19, "600 K": 1.1e+20, "900 K": 1.4e+20}, "fermi_level_above_the_conduction_band_bottom_eV": {"300 K": [0.18, 0.19, 0.24, 0.63], "600 K": [0.2, 0.2, 0.25, 0.61], "900 K": [0.21, 0.21, 0.26, 0.59]}, "conductivity_mass_in_electron_masses": {"300 K": [0.26, 0.26, 0.28, 0.39], "600 K": [0.28, 0.28, 0.29, 0.4], "900 K": [0.3, 0.3, 0.31, 0.41]}, "seebeck_mass_in_electron_masses": {"300 K": [0.37, 0.37, 0.38, 1.2], "600 K": [0.39, 0.4, 0.42, 1.1], "900 K": [0.45, 0.45, 0.48, 1.0]}, "highest_power_factor_over_relaxation_time_1e10_W_per_m_K2_s": {"300 K": 8.8, "600 K": 27, "900 K": 49}, "doping_at_that_power_factor_per_cm3": {"300 K": 1e+21, "600 K": 1e+21, "900 K": 1e+21}, "seebeck_coefficient_at_that_power_factor_microvolt_per_K": {"300 K": -35, "600 K": -62, "900 K": -84}, "overlap_of_these_bands_eV": 0.34}, "structure": {"cell": {"a": 4.997, "c": 10.067}, "sites": [["Na", "4f", "1/3", "2/3", 0.5828], ["Cd", "2b", 0, 0, 0.25], ["Sn", "2c", "1/3", "2/3", 0.25]], "relaxed_in": "r²SCAN", "starting_structure": "a measured one from the Crystallography Open Database"}, "ground_state": {"method": "r²SCAN", "program": "dft", "energy_above_hull_meV_per_atom": 0, "magnetic_order": "none"}, "notes_on_the_results": {"notes": ["The undoped crystal's own electrons and holes change the coefficient by 10 μV/K or more up to 10²⁰ per cm³ at 300 K, up to 10²⁰ at 600 K and up to 10²⁰ at 900 K, and the second set's often at heavier doping and lower temperature too. Those values, of which some even have their sign reversed, hang on the overlap, and on giving electrons and holes the same relaxation time. r²SCAN can close a real gap.", "The bands have an overlap of 0.34 eV, against an overlap of 0.19 eV without spin–orbit coupling. A narrow gap or an overlap can change much with the method, and these results with it.", "Within 0.3 eV of their bottom, the conduction bands have minima at K (2 valleys). Valleys with a barrier of under 15 meV between them count as one. Where two bands cross, the interpolation can make the crossing look like a valley.", "The sums count the calculated bands' states within 1.2 eV of the band edges, with BoltzTraP2's limit on the Fermi function's argument (fd._FD_XMAX) set to 60. For the second set, our script finds the mean squared velocity at each energy in bins of 0.005 meV, on up to eight randomly shifted k-meshes.", "BoltzTraP2 interpolated the bands from 534 k-points that symmetry leaves distinct, and misses further points near the edges by about 4 meV. The crystal's lattice planes lie up to 10.1 Å apart, so each k-point near a band edge was put on a line of 16 across the zone, at right angles to those planes. As a check, the sums were repeated with lines of half as many, and with a Fourier series that is smoother from one line to the next, and on a coarser mesh of the interpolated bands, each time with other random shifts. That changes the given tables of Seebeck coefficients and conductivities by 3% or less, with a coefficient's size taken as at least 86 μV/K and at most 500.", "If the real crystal has a gap, even HSE06 may leave it too narrow or closed, since the structure was relaxed without one, which can move the bonds that set it.", "The undoped values hang on the overlap, and the coefficient above all on the assumption that electrons and holes have the same relaxation time. At 600 and 900 K the two sets disagree even in its sign, so the bands alone don't settle it.", "The highest power factor is sought among the dopings of 10¹⁷ to 10²¹ per cm³ that give the coefficient the carriers' own sign, and leave the Fermi level within 0.5 eV of the overlap. At 300, 600 and 900 K it is still rising at one of those limits. At 300, 600 and 900 K its coefficient is under 100 μV/K in size, so the carriers' own conduction of heat would leave a poor thermoelectric.", "The remaining notes are on the crystal's structure and ground state.", "Only estimates put some other structures of this formula higher, so one may still be lower. They rest partly on a stored DFT result in the DFT code's r²SCAN+rVV10, shifted by a fit to the scale of the DFT code's r²SCAN, and partly on a structure that a learned potential relaxed, and DFT didn't.", "The ground state's bands, in r²SCAN, touch or overlap only slightly, and that functional can close a real gap."]}, "run_times": {"this_property": ["r²SCAN+SOC single point with band energies, 4 runs (8 atoms, 324 k-points): from 13 s (bands at 30 k-points) to 23 s (bands at 74 k-points) on 16 vCPUs (AMD EPYC), summing to 79 s.", "r²SCAN+SOC single point with band energies (8 atoms, 324 k-points, bands at 204 k-points): 34 s on 16 vCPUs (Intel Xeon).", "BoltzTraP2, band interpolation and Boltzmann transport, 4 runs (8 atoms, 9 bands): from 33 s to 72 s (both of those: 534 irreducible k-points) on 4 vCPUs (AMD EPYC), summing to 3.4 min.", "BoltzTraP2, band interpolation and search for valleys (8 atoms, 9 bands, 336 irreducible k-points): 11 s on 4 vCPUs (Intel Xeon).", "Together these used 44 vCPU-minutes."]}}